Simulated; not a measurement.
{"material": "amorphous Si₅₆C₃₆H₈ at 2.192 g/cm³", "family": "covalent amorphous films", "design": {"base": "Si", "second": "H", "second_percent": 8, "third": "C", "third_percent": 36, "fourth": null, "fourth_percent": 0, "packing": 89}, "nominal_atomic_percent": {"C": 36.0, "H": 8.0, "Si": 56.0}, "method": "One cell of this glass, which learned potentials quenched from the melt and DFT then relaxed. One cell's values scatter about the glass's. Springs hindered gas molecules from forming while it was hot, and where there is Si they also hinder any O from bonding to C or H. The density is an input. So fast a quench leaves far more dangling bonds than a real film has, and the composition may really crystallise or unmix. VASP then calculated the cells in r²SCAN+rVV10 at one k-point, without spin. A cell counts as relaxed if no force is over 0.15 eV/Å. A learned potential proposes how the ions follow a strain or a field, and directions in which it slides are pinned. That can leave one cell's modulus a fifth too high. The moduli are Voigt's averages, an upper bound. Neighbours are counted within 0.4 Å of the sum of their covalent radii but not across four-membered rings, and their means are over the atoms other than hydrogen. The mean bond length averages each kind of bond's median, and leaves out bonds to hydrogen. The formation energy is from the elements' crystals and molecules, whose runs had their own cutoff and k-meshes, with no correction. The electrons' responses are plain r²SCAN's. The spectrum is of independent electrons on a finer mesh, with the empty bands raised by HSE06's shift. The index is at 633 nm, from ε∞ in a finite field, with that spectrum's dispersion. A defect's absorption can pull a cell's index below √ε∞.", "check_against_measurements": {"summary": "Against measurements on deposited films, at their measured densities, this method's mean error, and its root-mean-square error in a change, were: Young's modulus 15% high and 31% (9 cases, and 4 with no value); index 31% high and 76% (10 cases, and 7 with no value); dielectric constant κ 4% low and 23% (13 cases, and 1 with no value). Over amorphous materials of all sorts, they were 1% high and 2% for 50 bond lengths, and 1% high and 13% for 53 coordination numbers. The index did no better than predicting no change. No formation energy or thermal conductivity was compared.", "properties": {"Young's modulus": {"bar": "missed, with an error in a change of 31%, against a bar of 22% and 143% for predicting no change", "least_change_taken_as_resolved": "37%"}, "dielectric constant κ": {"bar": "missed, with an error in a change of 23%, against a bar of 15% and 40% for predicting no change", "least_change_taken_as_resolved": "27%"}, "mean bond length": {"bar": "missed, with an error in a change of 2.7% among films, against a bar of 2% and 22% for predicting no change", "least_change_taken_as_resolved": "4%"}, "mean coordination number": {"bar": "missed, with an error in a change of 13% (15% among films), against a bar of 10% and 69% for predicting no change", "least_change_taken_as_resolved": "17%"}}, "failed": {"refractive index": "an error in a change of 76%, against a bar of 3.5% and 18% for predicting no change"}}, "atoms_in_the_cell": {"C": 38, "H": 8, "Si": 59}, "density_g_per_cm3": 2.192, "youngs_modulus_gpa": 137.074, "mean_coordination": 3.814, "mean_bond_length_angstrom": 1.992, "formation_energy_ev_per_atom": 0.213, "pressure_gpa": -4.4, "bulk_modulus_gpa": 71.539, "shear_modulus_gpa": 58.05, "failures": [], "structure_from_the_learned_potential": {"cubic_cell_side_angstrom": 11.713, "positions_angstrom": {"C": [[0.129, 4.556, 7.848], [9.432, 11.205, 7.285], [1.923, 1.031, 1.648], [10.076, 8.755, 8.978], [4.661, 0.056, 5.337], [11.636, 1.44, 10.928], [4.747, 1.041, 1.168], [3.056, 3.921, 6.438], [10.45, 1.867, 8.155], [9.998, 6.867, 6.576], [1.639, 2.455, 8.76], [5.53, 4.631, 8.571], [5.964, 3.042, 5.958], [2.878, 0.222, 10.436], [6.059, 0.637, 10.686], [8.636, 4.18, 7.273], [8.749, 1.859, 5.432], [4.583, 9.519, 0.059], [7.525, 11.139, 1.313], [0.534, 11.216, 8.474], [7.047, 6.003, 6.112], [4.917, 8.646, 5.686], [4.511, 1.576, 8.156], [9.176, 11.429, 10.423], [6.13, 10.98, 7.916], [7.431, 10.604, 5.023], [6.623, 1.345, 3.437], [3.049, 10.453, 7.569], [5.458, 10.115, 2.867], [7.661, 1.82, 8.507], [9.744, 3.969, 10.055], [1.607, 0.442, 5.565], [7.216, 9.492, 10.376], [3.612, 2.1, 3.88], [8.05, 6.431, 9.122], [4.647, 8.118, 8.844], [7.473, 8.695, 7.356], [0.176, 9.312, 6.452]], "H": [[11.155, 3.756, 0.761], [6.047, 4.854, 3.77], [3.681, 2.789, 10.448], [3.387, 3.379, 1.43], [3.12, 5.838, 9.124], [9.552, 8.988, 11.65], [2.091, 4.476, 3.888], [8.262, 2.105, 11.152]], "Si": [[3.005, 0.375, 4.476], [3.353, 7.706, 4.86], [4.469, 11.567, 11.413], [8.084, 0.523, 4.264], [7.648, 2.484, 2.262], [1.361, 10.856, 6.758], [8.17, 8.983, 4.337], [6.144, 4.219, 10.403], [8.967, 0.508, 1.952], [10.402, 8.406, 5.542], [5.316, 1.757, 4.676], [9.42, 5.813, 10.319], [3.808, 5.654, 6.087], [1.497, 7.904, 6.497], [7.715, 10.493, 6.856], [1.333, 8.639, 10.7], [9.131, 0.671, 8.756], [11.25, 7.403, 9.592], [7.434, 11.223, 11.162], [4.697, 3.251, 7.329], [2.088, 11.078, 2.327], [3.96, 9.537, 1.908], [10.846, 10.077, 7.891], [4.382, 6.187, 8.38], [11.189, 3.271, 11.074], [3.75, 8.769, 7.251], [5.867, 4.839, 5.254], [8.86, 5.393, 5.86], [3.386, 2.009, 2.019], [6.126, 0.882, 8.877], [7.111, 9.433, 2.102], [10.481, 0.154, 0.015], [9.252, 3.34, 4.221], [10.183, 3.701, 8.242], [11.656, 6.363, 7.476], [8.869, 7.698, 8.006], [8.094, 3.016, 9.987], [0.225, 1.259, 9.047], [2.169, 10.599, 9.28], [3.207, 1.789, 9.453], [1.455, 0.603, 11.695], [6.682, 7.819, 5.892], [5.97, 2.154, 0.198], [6.356, 8.54, 11.709], [7.228, 5.294, 7.897], [3.637, 8.617, 10.422], [0.542, 10.201, 0.639], [10.168, 1.138, 6.425], [4.476, 11.63, 7.168], [2.502, 3.306, 4.709], [5.538, 10.256, 4.733], [9.101, 9.532, 10.342], [1.406, 3.34, 7.142], [6.298, 9.257, 8.731], [0.532, 1.865, 5.435], [1.063, 4.113, 9.51], [7.685, 2.654, 6.751], [7.179, 6.353, 10.885], [5.996, 0.124, 2.204]]}}, "structure_relaxed_by_dft": {"cubic_cell_side_angstrom": 11.713, "positions_angstrom": {"C": [[0.108, 4.529, 7.816], [9.428, 11.191, 7.297], [1.961, 1.011, 1.625], [10.07, 8.74, 8.994], [4.657, 0.076, 5.34], [11.631, 1.394, 10.93], [4.761, 1.075, 1.178], [3.075, 3.966, 6.461], [10.442, 1.845, 8.176], [10.019, 6.868, 6.539], [1.645, 2.427, 8.767], [5.536, 4.657, 8.557], [5.964, 3.051, 5.95], [2.884, 0.194, 10.429], [6.05, 0.645, 10.688], [8.636, 4.165, 7.272], [8.77, 1.837, 5.438], [4.566, 9.441, 0.101], [7.513, 11.138, 1.314], [0.531, 11.191, 8.472], [7.068, 5.997, 6.085], [4.9, 8.637, 5.673], [4.525, 1.591, 8.152], [9.157, 11.419, 10.432], [6.121, 10.989, 7.919], [7.428, 10.614, 5.043], [6.615, 1.372, 3.441], [3.041, 10.483, 7.543], [5.463, 10.123, 2.892], [7.658, 1.817, 8.507], [9.725, 3.944, 10.06], [1.555, 0.456, 5.532], [7.187, 9.48, 10.386], [3.584, 2.13, 3.896], [8.063, 6.412, 9.102], [4.647, 8.164, 8.838], [7.459, 8.692, 7.36], [0.168, 9.285, 6.423]], "H": [[11.185, 3.722, 0.725], [5.999, 4.85, 3.752], [3.709, 2.748, 10.475], [3.39, 3.416, 1.436], [3.147, 5.915, 9.113], [9.515, 8.965, 11.664], [2.056, 4.5, 3.938], [8.229, 2.092, 11.144]], "Si": [[3.001, 0.375, 4.47], [3.381, 7.736, 4.704], [4.469, 11.584, 11.434], [8.065, 0.528, 4.27], [7.671, 2.535, 2.302], [1.326, 10.861, 6.734], [8.135, 8.997, 4.337], [6.115, 4.235, 10.398], [8.949, 0.535, 1.949], [10.379, 8.459, 5.605], [5.3, 1.769, 4.682], [9.429, 5.788, 10.312], [3.829, 5.707, 6.064], [1.585, 7.864, 6.458], [7.698, 10.494, 6.867], [1.32, 8.603, 10.727], [9.119, 0.66, 8.772], [11.265, 7.369, 9.573], [7.41, 11.215, 11.166], [4.715, 3.27, 7.333], [2.126, 11.06, 2.325], [3.955, 9.515, 1.974], [10.829, 10.072, 7.921], [4.398, 6.222, 8.356], [11.231, 3.254, 11.024], [3.717, 8.773, 7.234], [5.872, 4.843, 5.24], [8.888, 5.372, 5.836], [3.383, 2.043, 2.025], [6.123, 0.888, 8.877], [7.11, 9.454, 2.112], [10.454, 0.156, 0.023], [9.421, 3.281, 4.236], [10.179, 3.685, 8.258], [11.684, 6.348, 7.435], [8.854, 7.694, 8.006], [8.068, 3.024, 9.985], [0.22, 1.253, 9.058], [2.175, 10.604, 9.245], [3.218, 1.774, 9.448], [1.451, 0.542, 11.687], [6.672, 7.816, 5.892], [5.991, 2.182, 0.196], [6.362, 8.507, 0.022], [7.237, 5.28, 7.873], [3.618, 8.601, 10.417], [0.502, 10.178, 0.655], [10.166, 1.126, 6.454], [4.479, 11.654, 7.166], [2.48, 3.325, 4.752], [5.532, 10.268, 4.756], [9.076, 9.52, 10.352], [1.464, 3.396, 7.223], [6.283, 9.27, 8.733], [0.475, 1.875, 5.342], [1.16, 4.2, 9.602], [7.691, 2.646, 6.739], [7.205, 6.346, 10.866], [5.994, 0.137, 2.218]]}}, "run_times": ["melt and quenches on learned NEPs in LAMMPS, and an anneal on PET-MAD-S 1.6, 6 runs (105 to 110 atoms): 2,515 to 2,701 s each on 4 vCPUs (Intel Xeon).", "r²SCAN+rVV10 relaxation in VASP, 6 runs (105 to 110 atoms): 324 to 1,068 s each on 16 vCPUs (AMD EPYC, Intel Xeon).", "r²SCAN response to a field in VASP, 3 runs (105 to 110 atoms): 1,860 to 2,554 s each on 16 vCPUs (AMD EPYC).", "r²SCAN response to a field in VASP (again, by damped steps, as the Born charges had missed their sum rule) (105 atoms): 8,225 s on 16 vCPUs (AMD EPYC).", "r²SCAN+rVV10 force constants in VASP, 3 runs (105 to 110 atoms): 699 to 1,003 s each on 16 vCPUs (AMD EPYC).", "r²SCAN+rVV10 elastic constants in VASP, 6 runs (105 to 110 atoms): 854 to 1,481 s each on 16 vCPUs (AMD EPYC, Intel Xeon).", "HSE06 levels in VASP, 4 runs (105 to 110 atoms): 124 to 706 s each on 16 vCPUs (AMD EPYC, Intel Xeon).", "r²SCAN optical spectrum in VASP, 4 runs (105 to 110 atoms): 390 to 1,032 s each on 16 vCPUs (AMD EPYC, Intel Xeon).", "r²SCAN response to a field in VASP, with no result: 49 s on 16 vCPUs (Intel Xeon)."]}